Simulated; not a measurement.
{"formula": "C4H12Cl4Se2Te", "space_group": "P2_1/c", "property": "effective masses", "method": {"name": "r²SCAN+rVV10 without spin–orbit coupling or phonons, as the bare bands' conductivity masses, averaged over each edge's carriers at 300 K", "program": "The DFT code and BoltzTraP2 26.3.1", "known_error": "We have no test on crystals of molecules, whose masses depend strongly on the functional, and whose real carriers often hop as small polarons."}, "notes": ["A carrier's mass is the harmonic mean over directions.", "The distance to the next band is the least at one k-point, among the states within 0.1 eV of the edge.", "Spin–orbit coupling on its heavy atoms can change the masses markedly.", "Coordinates of k are in the reciprocal axes of the conventional cell.", "The remaining notes are on the crystal's structure and ground state.", "With spin–orbit coupling a gap in r²SCAN+rVV10 is usually too narrow, so it needn't be nearer the real one than the gap without."], "caution": "Some of these results are doubtful; see the notes after them.", "structure": {"cell": {"a": 6.375, "b": 13.092, "c": 8.559, "beta": 115.63}, "sites": [["C", "4e", 0.1262, 0.231, 0.635], ["C", "4e", 0.4712, 0.1287, 0.372], ["H", "4e", 0.0092, 0.2356, 0.1834], ["H", "4e", 0.0289, 0.2024, 0.5039], ["H", "4e", 0.2327, 0.1705, 0.7191], ["H", "4e", 0.33, 0.1108, 0.4066], ["H", "4e", 0.4163, 0.5631, 0.1095], ["H", "4e", 0.4293, 0.6948, 0.0574], ["Te", "2a", 0, 0, 0], ["Se", "4e", 0.3392, 0.1644, 0.1276], ["Cl", "4e", 0.1167, 0.536, 0.2575], ["Cl", "4e", 0.2989, 0.6266, 0.6931]], "relaxed_in": "r²SCAN+rVV10", "starting_structure": "a measured one from the Crystallography Open Database"}, "values": {"electron_mass_mₑ": 1.2, "electron_masses_by_direction_mₑ": {"along b": 0.74, "at 16° from the normal to the bc plane": 0.83, "at 16° from c": 28}, "electron_density_of_states_mass_mₑ": 3.1, "effective_density_of_conduction_states_at_300_K_per_cm3": 1.4e+20, "conduction_bottom_at": "Γ", "distance_to_the_next_conduction_band_eV": 0.0, "hole_mass_mₑ": 0.91, "hole_masses_by_direction_mₑ": {"along b": 0.57, "at 11° from the normal to the bc plane": 0.71, "at 11° from c": 8.5}, "hole_density_of_states_mass_mₑ": 1.4, "effective_density_of_valence_states_at_300_K_per_cm3": 4.1e+19, "valence_top_at": "zone-boundary point k = (0.5, 0, 0)", "distance_to_the_next_valence_band_eV": 0.36}, "ground_state": {"method": "r²SCAN+rVV10", "program": "dft", "energy_above_hull_meV_per_atom": 27, "magnetic_order": "none"}, "notes_on_the_results": {"notes": ["With spin–orbit coupling the conduction bottom is at the zone-boundary point k = (0.5, 0, 0), so the electrons' masses may differ from these.", "The remaining notes are on the crystal's structure and ground state.", "In our tests on crystals of molecules, so narrow a gap in r²SCAN+rVV10 was typically 25 to 40% narrower than HSE06's, which may itself be too narrow."]}, "run_times": {"this_property": ["r²SCAN+rVV10 single point with band energies, 7 runs (46 atoms, 20 k-points): from 8 s (bands at 1 k-point) to 93 s (bands at 320 k-points) on 16 vCPUs (Intel Xeon), summing to 5.8 min.", "BoltzTraP2, band interpolation and Boltzmann transport (46 atoms, 4 bands, 734 irreducible k-points): 22 s on 4 vCPUs (AMD EPYC).", "Together these used 95 vCPU-minutes."]}}